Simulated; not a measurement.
{"formula": "Fe4CoIr5", "space_group": "Pmmm", "property": "magnetic moments under pressure", "method": {"name": "r²SCAN, from cells of slightly less and more volume with the shape and atoms relaxed, at 0 K", "program": "dft", "known_error": "In our tests of r²SCAN on three strongly magnetic metals, the net moment's fall with pressure was within 12% of the measured one in two of them, but three times too small in YFe₂, and in 29 crystals whose d ln m/d ln V was 1 or more, another meta-GGA found no magnetic order in half, and typically differed by a factor of two in the rest."}, "notes": ["The values leave out spin–orbit coupling.", "The remaining notes are on the crystal's structure and ground state.", "r²SCAN puts the magnetic metals Cr, Fe and Co too low in energy beside many of their compounds, so one that has been made can seem unstable, most of all where that element is among its competing phases.", "r²SCAN can give a metal moments that are too large, or that the real one lacks, and can choose the wrong order."], "values": {"log_moment_slope_with_log_volume": 0.67, "hydrostatic_bulk_modulus_GPa": 250}, "structure": {"cell": {"a": 2.786, "b": 3.421, "c": 13.89}, "sites": [["Fe", "2q", 0, 0, 0.1944], ["Fe", "2q", 0, 0, 0.3982], ["Co", "1a", 0, 0, 0], ["Ir", "1h", 0.5, 0.5, 0.5], ["Ir", "2t", 0.5, 0.5, 0.0983], ["Ir", "2t", 0.5, 0.5, 0.2985]], "relaxed_in": "r²SCAN", "starting_structure": "a calculated one from the Alexandria database"}, "ground_state": {"method": "r²SCAN", "program": "dft", "energy_above_hull_meV_per_atom": 28, "magnetic_order": "antiferromagnetic"}, "notes_on_the_results": {"notes": ["With 2% less and more volume (steps of 0.02 in ln V), and the shape and atoms relaxed, in the same magnetic order, the pressure changes by +5.21 and −4.78 GPa, which is a bulk modulus of 250 GPa. Each 1% of volume changes a by 0.41%, b by 0.20% and c by 0.39%.", "The integral of the spin density's size, which is 1.67 μB per atom, changes by −1.39% when squeezed and by +1.29% when stretched, so d ln m/d ln V is 0.67.", "The remaining notes are on the crystal's structure and ground state.", "The crystal's relaxation began in space group P4/mmm with 10 atoms in the primitive cell, and didn't keep that symmetry."]}, "run_times": {"this_property": ["r²SCAN relaxation in a fixed cell, 8 runs (20 atoms, 360 k-points, spin-polarised): from 71 s to 2.5 min (both of those: 3 steps) on 16 vCPUs, summing to 13 min."]}}